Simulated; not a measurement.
{"material": "ZrVSi on β-Ga₂O₃(100)", "family": "contacts to zinc oxide and gallium oxide", "design": {"semiconductor": "beta-Ga2O3", "face": "(100)", "contact": "ZrVSi"}, "name": "ZrVSi on β-Ga₂O₃(100)", "semiconductor": "beta-Ga2O3", "semiconductor_face": "(100)", "contact": "ZrVSi", "contact_structure": "relaxed from COD 9008332", "contact_space_group": "P4/nmm", "spin": "none, so any magnetic order is left out", "terminating_element": null, "segregated_element": null, "method": "Periodic cells of alternating semiconductor and contact, each with two interfaces and its own orientation of the contact, which takes the strain. The learned potential PET-MAD chose each cell's endings and arrangement. The DFT code then relaxed all but the semiconductor's middle in r²SCAN (PAW, 480 eV). A barrier joins r²SCAN's Fermi level to the bulk's HSE06 band edges through the electrostatic potential in that middle. It and the interface energy are means of the cell's two interfaces. The interface energy is against the bulk semiconductor and the strained contact, whose strain energy is the learned potential's, at the chemical potentials given, which are in the middle of any range that is left free, and against the pure element for any added atoms. That with no reservoir has each cell at the potentials that favour it least, of those that the two crystals allow. A relaxation has settled once its forces are under 0.12 eV/Å and the next step promises under 0.03 eV, or once they are under 0.35 eV/Å and two steps have gained under 0.03 eV.", "check_against_measurements": {"summary": "This method failed its comparison with measurements on such contacts. Against published electron barriers of 28 contacts on ZnO and β-Ga₂O₃, it was 0.57 eV off (root mean square), and 0.28 eV too low on average. The difference between two contacts was 0.75 eV off, which is worse than the 0.25 eV of predicting none, as it makes barriers vary with the metal far more than measured ones do. Compounds and interface energies are unchecked. That comparison came before the search was made to favour stoichiometric faces, and a rerun of most of its cases was still worse than predicting none. The calculated gaps of ZnO and β-Ga₂O₃ are only 2.50 and 4.19 eV, against a measured 3.35 (as quoted in Allen's thesis, University of Canterbury, 2008) and 4.88 (as quoted by Mock et al., Physical Review B 96, 245205, 2017), so hole barriers are probably too low. So these values are this method's, and aren't known to be a real contact's.", "properties": {}}, "notes": ["every interface is clean and at 0 K; the search lets the outer 3 to 4 Å of each crystal mix, which for a reactive metal can take up most or all of the contact, as that may be only 11 Å thick", "the search is short and can miss the lowest arrangement, and the barriers have no image lowering or band bending", "the k-mesh is shifted to leave out the zone's centre, so states at a band's very edge aren't sampled; a negative barrier means that the Fermi level lies in the band, and its size is rough", "in choosing the cells, any more or less O than a stoichiometric face has was priced at whichever end of the semiconductor's range of chemical potentials favours it least"], "caution": "Some of these results are doubtful; see the notes after them.", "electron_barrier_eV": 0.29, "hole_barrier_eV": 3.89, "hse06_band_gap_eV": 4.19, "interface_energy_J_per_m2": -1.39, "interface_energy_with_no_reservoir_J_per_m2": 1.53, "values_are": "means over the cells", "cells_without_a_result": 0, "barrier_standard_error_eV": 0.27, "barrier_standard_error_is": "from the 0.27 eV by which such a contact's cells usually scatter", "chemical_potentials_against_the_elements_eV": {"Ga": -2.61, "O": -1.74, "Zr": -0.81, "V": -0.81, "Si": -0.81}, "cells": [{"contact_face": "(001)", "contact_strains_percent": [4.5, -0.1], "area_angstrom2": 70.6, "formula": "Ga65O102Si20V20Zr31", "electron_barrier_eV": 0.29, "hole_barrier_eV": 3.89, "interface_energy_J_per_m2": -1.39, "k_mesh": [4, 4, 1], "largest_force_eV_per_angstrom": 0.033, "relaxation_settled": true, "thickest_mixed_layer_angstrom": 2.5, "contact_atoms": 71, "contact_atoms_over_3.6_angstrom_from_the_semiconductors": 42, "structure_from_the_learned_potential": {"lattice_angstrom": [[6.077, 5.808, 0.0], [-6.077, 5.808, 0.0], [1.517, 1.636, 43.702]], "species": ["Si", "Si", "Si", "Si", "Si", "Zr", "Zr", "Zr", "Zr", "Zr", "Ga", "Ga", "Ga", "Zr", "O", "O", "Zr", "O", "Zr", "Zr", "O", "Zr", "O", "O", "O", "O", "O", "O", "O", "O", "O", "O", "O", "Ga", "O", "Ga", "Ga", "Ga", "Ga", "Ga", "Ga", "Ga", "O", "O", "O", "O", "O", "O", "O", "O", "Ga", "Ga", "Ga", "Ga", "Ga", "Ga", "Ga", "Ga", "O", "O", "O", "O", "O", "O", "O", "O", "O", "O", "O", "O", "O", "O", "O", "O", "Ga", "Ga", "Ga", "Ga", "Ga", "Ga", "Ga", "Ga", "O", "O", "O", "O", "O", "O", "O", "O", "Ga", "Ga", "Ga", "Ga", "Ga", "Ga", "Ga", "Ga", "O", "O", "O", "O", "O", "O", "O", "O", "O", "O", "O", "O", "O", "O", "O", "O", "Ga", "Ga", "Ga", "Ga", "Ga", "Ga", "Ga", "Ga", "O", "O", "O", "O", "O", "O", "O", "O", "Ga", "Ga", "Ga", "Ga", "Ga", "Ga", "Ga", "Ga", "O", "O", "O", "O", "O", "O", "O", "O", "O", "O", "O", "O", "O", "O", "O", "Ga", "Ga", "O", "Ga", "Ga", "Ga", "Ga", "Ga", "Ga", "O", "O", "O", "O", "O", "O", "O", "O", "Ga", "Ga", "Ga", "Ga", "Zr", "Zr", "O", "O", "O", "Zr", "O", "Ga", "Zr", "Zr", "Zr", "O", "Ga", "O", "Zr", "Zr", "Zr", "Zr", "Zr", "Si", "Si", "Si", "Si", "Si", "V", "V", "V", "V", "V", "V", "V", "V", "V", "V", "Si", "Si", "Si", "Si", "Si", "Zr", "Zr", "Zr", "Zr", "Zr", "Zr", "Zr", "Zr", "Zr", "Zr", "Si", "Si", "Si", "Si", "Si", "V", "V", "V", "V", "V", "V", "V", "V", "V", "V"], "cartesian_positions_angstrom": [[-1.564, 3.195, -17.724], [3.338, 5.514, -17.628], [-0.36, 6.697, -17.393], [0.907, 10.151, -17.217], [2.022, 1.994, -17.156], [0.812, 4.37, -16.659], [2.208, 7.814, -16.619], [-1.625, 9.06, -16.544], [-2.726, 5.524, -16.451], [-0.458, 0.786, -16.431], [-1.483, 3.249, -15.435], [2.916, 5.443, -15.184], [-0.02, 7.469, -14.893], [1.582, 1.864, -14.098], [0.088, 0.381, -14.109], [-3.207, 5.751, -14.137], [1.532, 9.894, -14.116], [-0.204, 6.176, -13.586], [-1.702, 1.579, -13.339], [-1.714, 9.723, -13.283], [3.396, 5.667, -13.168], [-1.393, 4.793, -13.145], [0.157, 9.087, -12.899], [-0.071, 2.933, -12.894], [-3.135, 8.46, -12.862], [-3.014, 3.178, -12.869], [-1.554, 1.622, -11.12], [-1.524, 10.046, -11.085], [-1.473, 4.4, -11.071], [1.489, 1.528, -11.008], [1.518, 7.419, -10.966], [-1.504, 7.466, -10.954], [1.558, 4.166, -10.913], [0.098, 2.904, -10.865], [1.515, 10.048, -10.908], [0.048, 8.68, -10.828], [2.922, 8.743, -10.824], [-3.1, 8.604, -10.772], [4.539, 5.824, -10.063], [1.534, 5.801, -10.06], [-1.492, 5.926, -9.937], [-4.573, 5.806, -9.966], [3.054, 5.861, -9.021], [-0.053, 0.06, -9.008], [0.039, 5.846, -8.98], [-3.031, 5.866, -8.975], [-0.02, 2.889, -8.945], [-3.012, 2.915, -8.926], [-0.011, 8.727, -8.897], [3.042, 2.885, -8.875], [1.526, 8.73, -7.871], [1.499, 2.929, -7.86], [-1.511, 2.925, -7.852], [-1.514, 8.739, -7.825], [3.038, 5.749, -7.047], [-0.01, 11.556, -7.038], [0.011, 5.746, -7.029], [-3.038, 5.741, -7.025], [-4.56, 4.542, -7.021], [1.522, 4.535, -6.996], [-1.51, 4.536, -6.993], [4.552, 4.542, -6.973], [-4.573, 7.15, -6.898], [1.534, 7.152, -6.897], [4.554, 7.152, -6.889], [-1.513, 7.142, -6.884], [-3.042, 5.96, -5.063], [0.003, 0.152, -5.061], [0.005, 5.962, -5.06], [3.036, 5.961, -5.063], [-3.038, 8.578, -4.931], [0.0, 2.77, -4.931], [0.0, 8.578, -4.931], [3.038, 8.578, -4.931], [-1.519, 7.369, -4.864], [1.519, 1.561, -4.864], [1.519, 7.369, -4.864], [-1.519, 1.561, -4.864], [-3.038, 4.38, -4.054], [0.0, 10.188, -4.054], [0.0, 4.38, -4.054], [3.038, 4.38, -4.054], [-1.519, 4.423, -3.02], [-4.557, 4.423, -3.02], [1.519, 4.423, -3.02], [4.557, 4.423, -3.02], [-1.519, 7.234, -2.931], [-4.557, 7.234, -2.931], [1.519, 7.234, -2.931], [4.557, 7.234, -2.931], [0.0, 7.276, -1.897], [-3.038, 7.276, -1.897], [3.038, 7.276, -1.897], [0.0, 1.469, -1.897], [-1.519, 4.288, -1.087], [1.519, 10.096, -1.087], [1.519, 4.288, -1.087], [-1.519, 10.096, -1.087], [0.0, 3.079, -1.02], [-3.038, 3.079, -1.02], [3.038, 3.079, -1.02], [0.0, 8.886, -1.02], [0.0, 5.69, -0.913], [-3.038, 5.69, -0.913], [3.038, 5.69, -0.913], [0.0, 11.498, -0.913], [-1.519, 4.504, 0.913], [-4.557, 4.504, 0.913], [1.519, 4.504, 0.913], [4.557, 4.504, 0.913], [-1.519, 7.116, 1.02], [-4.557, 7.116, 1.02], [1.519, 7.116, 1.02], [4.557, 7.116, 1.02], [0.0, 5.907, 1.087], [-3.038, 5.907, 1.087], [3.038, 5.907, 1.087], [0.0, 0.099, 1.087], [-1.519, 2.918, 1.897], [1.519, 8.726, 1.897], [1.519, 2.918, 1.897], [-1.519, 8.726, 1.897], [0.0, 2.961, 2.931], [-3.038, 2.961, 2.931], [3.038, 2.961, 2.931], [0.0, 8.769, 2.931], [0.0, 5.772, 3.02], [-3.038, 5.772, 3.02], [3.038, 5.772, 3.02], [0.0, 11.58, 3.02], [1.519, 5.814, 4.054], [-1.519, 5.814, 4.054], [4.557, 5.814, 4.054], [-4.557, 5.814, 4.054], [0.0, 2.826, 4.864], [3.038, 8.634, 4.864], [-3.038, 8.634, 4.864], [0.0, 8.634, 4.864], [1.519, 1.616, 4.931], [-1.519, 1.616, 4.931], [-1.519, 7.424, 4.931], [1.519, 7.424, 4.931], [1.516, 4.242, 5.053], [-1.566, 4.254, 5.082], [-1.495, 10.043, 5.086], [1.53, 10.053, 5.122], [-0.015, 3.03, 6.843], [3.049, 3.075, 6.855], [-3.048, 3.042, 6.935], [-0.024, 5.722, 6.929], [-0.021, 8.807, 6.986], [3.101, 5.734, 6.952], [0.023, 11.393, 7.082], [-1.493, 4.447, 7.005], [1.544, 4.576, 6.951], [-3.113, 5.646, 7.359], [4.556, 4.426, 7.096], [-4.569, 4.355, 7.14], [-0.013, 1.447, 7.792], [-3.222, 7.464, 7.973], [3.025, 7.281, 7.912], [-0.182, 7.225, 7.97], [1.656, 4.362, 8.792], [-1.369, 4.297, 8.893], [1.339, 1.52, 9.064], [1.453, 7.298, 8.96], [-1.737, 7.109, 9.043], [-1.487, 1.433, 8.984], [-1.497, 10.078, 9.057], [-4.381, 4.263, 9.26], [-2.764, 5.318, 9.541], [0.196, 4.021, 9.836], [0.007, 10.547, 10.125], [3.041, 4.413, 10.161], [1.533, 8.1, 10.866], [-0.788, 1.717, 10.952], [-2.53, 2.73, 11.073], [-2.667, 5.587, 11.377], [0.154, 6.802, 11.581], [1.101, 4.976, 12.2], [1.494, 9.111, 12.795], [3.332, 6.285, 12.933], [-1.702, 6.945, 12.605], [-2.461, 3.815, 12.903], [-0.07, 10.532, 12.847], [-0.782, 5.035, 13.064], [1.216, 2.171, 13.235], [-1.406, 9.002, 12.84], [3.524, 3.654, 14.691], [1.271, 8.298, 14.844], [4.909, 7.185, 14.92], [-3.739, 6.036, 15.105], [-0.114, 4.812, 15.085], [2.409, 5.978, 15.662], [-2.5, 3.653, 15.736], [-0.066, 10.585, 15.64], [-1.277, 7.195, 15.66], [1.16, 2.525, 15.872], [0.573, 6.63, 17.395], [-0.701, 3.054, 17.473], [4.209, 5.382, 17.395], [-3.043, 7.785, 17.436], [1.736, 9.974, 17.422], [2.995, 7.659, 17.454], [1.821, 4.336, 17.469], [0.519, 0.674, 17.471], [-0.674, 8.902, 17.432], [-1.86, 5.452, 17.448], [1.166, 8.296, 19.211], [-0.044, 4.843, 19.178], [4.81, 7.122, 19.218], [3.606, 3.681, 19.216], [-3.695, 5.978, 19.168], [2.382, 5.987, 19.997], [1.171, 2.505, 19.963], [-0.039, 10.622, 19.998], [-1.271, 7.156, 19.987], [-2.475, 3.659, 19.974], [1.156, 8.309, 22.055], [-0.049, 4.83, 22.064], [4.83, 7.147, 22.063], [3.609, 3.674, 22.052], [-3.696, 5.982, 22.04], [2.392, 5.984, 22.837], [1.209, 2.498, 22.815], [-0.046, 10.629, 22.865], [-1.289, 7.16, 22.84], [-2.496, 3.668, 22.816], [0.567, 6.668, 24.514], [-0.641, 3.053, 24.458], [4.183, 5.32, 24.6], [-3.076, 7.74, 24.666], [1.761, 10.06, 24.616], [2.951, 7.752, 24.581], [1.893, 4.194, 24.596], [0.693, 0.746, 24.603], [-0.727, 8.897, 24.668], [-2.001, 5.446, 24.582]]}, "structure_relaxed_in_r2scan": {"lattice_angstrom": [[6.077, 5.808, 0.0], [-6.077, 5.808, 0.0], [1.524, 1.677, 43.791]], "species": ["Si", "Si", "Si", "Si", "Si", "Zr", "Zr", "Zr", "Zr", "Zr", "Ga", "Ga", "Ga", "Zr", "O", "O", "Zr", "O", "Zr", "Zr", "O", "Zr", "O", "O", "O", "O", "O", "O", "O", "O", "O", "O", "O", "Ga", "O", "Ga", "Ga", "Ga", "Ga", "Ga", "Ga", "Ga", "O", "O", "O", "O", "O", "O", "O", "O", "Ga", "Ga", "Ga", "Ga", "Ga", "Ga", "Ga", "Ga", "O", "O", "O", "O", "O", "O", "O", "O", "O", "O", "O", "O", "O", "O", "O", "O", "Ga", "Ga", "Ga", "Ga", "Ga", "Ga", "Ga", "Ga", "O", "O", "O", "O", "O", "O", "O", "O", "Ga", "Ga", "Ga", "Ga", "Ga", "Ga", "Ga", "Ga", "O", "O", "O", "O", "O", "O", "O", "O", "O", "O", "O", "O", "O", "O", "O", "O", "Ga", "Ga", "Ga", "Ga", "Ga", "Ga", "Ga", "Ga", "O", "O", "O", "O", "O", "O", "O", "O", "Ga", "Ga", "Ga", "Ga", "Ga", "Ga", "Ga", "Ga", "O", "O", "O", "O", "O", "O", "O", "O", "O", "O", "O", "O", "O", "O", "O", "Ga", "Ga", "O", "Ga", "Ga", "Ga", "Ga", "Ga", "Ga", "O", "O", "O", "O", "O", "O", "O", "O", "Ga", "Ga", "Ga", "Ga", "Zr", "Zr", "O", "O", "O", "Zr", "O", "Ga", "Zr", "Zr", "Zr", "O", "Ga", "O", "Zr", "Zr", "Zr", "Zr", "Zr", "Si", "Si", "Si", "Si", "Si", "V", "V", "V", "V", "V", "V", "V", "V", "V", "V", "Si", "Si", "Si", "Si", "Si", "Zr", "Zr", "Zr", "Zr", "Zr", "Zr", "Zr", "Zr", "Zr", "Zr", "Si", "Si", "Si", "Si", "Si", "V", "V", "V", "V", "V", "V", "V", "V", "V", "V"], "cartesian_positions_angstrom": [[-1.547, 3.141, -17.74], [3.35, 5.457, -17.623], [-0.332, 6.621, -17.457], [0.906, 10.103, -17.338], [2.034, 1.918, -17.268], [0.827, 4.272, -16.674], [2.202, 7.762, -16.675], [-1.634, 8.966, -16.592], [-2.725, 5.454, -16.553], [-0.426, 0.77, -16.489], [-1.559, 3.199, -15.445], [2.931, 5.424, -15.212], [-0.012, 7.345, -14.954], [1.872, 1.708, -14.326], [0.123, 0.587, -14.262], [-3.201, 5.617, -14.21], [1.628, 9.683, -14.148], [-0.208, 6.143, -13.564], [-1.536, 1.554, -13.328], [-1.686, 9.606, -13.412], [3.532, 5.612, -13.305], [-1.357, 4.736, -13.132], [0.189, 9.107, -12.871], [-0.109, 3.021, -12.791], [-3.145, 8.419, -12.874], [-2.998, 3.104, -12.842], [-1.543, 1.588, -11.092], [-1.539, 10.024, -11.07], [-1.543, 4.404, -11.026], [1.506, 1.556, -10.913], [1.518, 7.435, -10.914], [-1.496, 7.471, -10.93], [1.568, 4.185, -10.866], [0.119, 2.914, -10.857], [1.523, 10.048, -10.832], [0.048, 8.71, -10.845], [2.943, 8.748, -10.828], [-3.076, 8.639, -10.807], [4.534, 5.793, -10.061], [1.531, 5.82, -10.034], [-1.507, 5.933, -9.93], [-4.57, 5.818, -9.929], [3.056, 5.86, -8.988], [-0.064, 0.05, -8.975], [0.026, 5.844, -8.954], [-3.029, 5.871, -8.926], [-0.022, 2.899, -8.922], [-3.008, 2.906, -8.902], [-0.014, 8.724, -8.879], [3.05, 2.894, -8.866], [1.525, 8.731, -7.879], [1.508, 2.929, -7.872], [-1.511, 2.925, -7.844], [-1.515, 8.738, -7.826], [3.039, 5.742, -7.046], [-0.013, 11.548, -7.035], [0.01, 5.738, -7.027], [-3.037, 5.734, -7.014], [-4.562, 4.533, -6.986], [1.522, 4.527, -6.968], [-1.511, 4.525, -6.946], [4.55, 4.532, -6.935], [-4.574, 7.151, -6.875], [1.532, 7.151, -6.876], [4.556, 7.149, -6.861], [-1.511, 7.142, -6.856], [-3.045, 5.967, -5.037], [0.003, 0.159, -5.037], [0.005, 5.968, -5.036], [3.033, 5.968, -5.038], [-3.038, 8.578, -4.931], [0.0, 2.77, -4.931], [0.0, 8.578, -4.931], [3.038, 8.578, -4.931], [-1.519, 7.369, -4.864], [1.519, 1.561, -4.864], [1.519, 7.369, -4.864], [-1.519, 1.561, -4.864], [-3.038, 4.38, -4.054], [0.0, 10.188, -4.054], [0.0, 4.38, -4.054], [3.038, 4.38, -4.054], [-1.519, 4.423, -3.02], [-4.557, 4.423, -3.02], [1.519, 4.423, -3.02], [4.557, 4.423, -3.02], [-1.519, 7.234, -2.931], [-4.557, 7.234, -2.931], [1.519, 7.234, -2.931], [4.557, 7.234, -2.931], [0.0, 7.276, -1.897], [-3.038, 7.276, -1.897], [3.038, 7.276, -1.897], [0.0, 1.469, -1.897], [-1.519, 4.288, -1.087], [1.519, 10.096, -1.087], [1.519, 4.288, -1.087], [-1.519, 10.096, -1.087], [0.0, 3.079, -1.02], [-3.038, 3.079, -1.02], [3.038, 3.079, -1.02], [0.0, 8.886, -1.02], [0.0, 5.69, -0.913], [-3.038, 5.69, -0.913], [3.038, 5.69, -0.913], [0.0, 11.498, -0.913], [-1.519, 4.504, 0.913], [-4.557, 4.504, 0.913], [1.519, 4.504, 0.913], [4.557, 4.504, 0.913], [-1.519, 7.116, 1.02], [-4.557, 7.116, 1.02], [1.519, 7.116, 1.02], [4.557, 7.116, 1.02], [0.0, 5.907, 1.087], [-3.038, 5.907, 1.087], [3.038, 5.907, 1.087], [0.0, 0.099, 1.087], [-1.519, 2.918, 1.897], [1.519, 8.726, 1.897], [1.519, 2.918, 1.897], [-1.519, 8.726, 1.897], [0.0, 2.961, 2.931], [-3.038, 2.961, 2.931], [3.038, 2.961, 2.931], [0.0, 8.769, 2.931], [0.0, 5.772, 3.02], [-3.038, 5.772, 3.02], [3.038, 5.772, 3.02], [0.0, 11.58, 3.02], [1.519, 5.814, 4.054], [-1.519, 5.814, 4.054], [4.557, 5.814, 4.054], [-4.557, 5.814, 4.054], [0.0, 2.826, 4.864], [3.038, 8.634, 4.864], [-3.038, 8.634, 4.864], [0.0, 8.634, 4.864], [1.519, 1.616, 4.931], [-1.519, 1.616, 4.931], [-1.519, 7.424, 4.931], [1.519, 7.424, 4.931], [1.515, 4.235, 5.027], [-1.543, 4.232, 5.032], [-1.504, 10.037, 5.047], [1.51, 10.031, 5.064], [-0.027, 3.034, 6.825], [3.054, 3.08, 6.821], [-3.047, 3.042, 6.894], [-0.008, 5.724, 6.891], [-0.021, 8.814, 6.953], [3.087, 5.73, 6.943], [0.013, 11.408, 7.016], [-1.498, 4.466, 6.989], [1.538, 4.557, 6.956], [-3.076, 5.661, 7.043], [4.559, 4.433, 7.084], [-4.547, 4.396, 7.12], [-0.027, 1.442, 7.799], [-3.196, 7.37, 7.825], [3.021, 7.287, 7.908], [-0.164, 7.218, 7.953], [1.628, 4.365, 8.794], [-1.369, 4.35, 8.88], [1.412, 1.504, 8.927], [1.446, 7.357, 8.942], [-1.757, 7.062, 8.97], [-1.502, 1.431, 8.963], [-1.502, 10.086, 9.024], [-4.342, 4.407, 9.162], [-2.716, 5.332, 9.648], [0.187, 3.921, 9.856], [0.014, 10.537, 10.11], [3.029, 4.389, 10.124], [1.524, 8.218, 10.86], [-0.906, 1.679, 11.037], [-2.573, 2.873, 10.996], [-2.708, 5.627, 11.456], [0.188, 6.841, 11.549], [1.146, 5.091, 12.185], [1.507, 9.144, 12.785], [3.368, 6.329, 12.997], [-1.683, 6.927, 12.679], [-2.395, 3.824, 12.928], [-0.118, 10.531, 12.83], [-0.749, 5.036, 13.051], [1.148, 2.274, 13.326], [-1.412, 8.976, 12.924], [3.504, 3.659, 14.712], [1.322, 8.29, 14.8], [4.946, 7.171, 14.978], [-3.726, 6.023, 15.104], [-0.044, 4.792, 15.055], [2.446, 5.988, 15.72], [-2.454, 3.645, 15.74], [-0.045, 10.56, 15.698], [-1.24, 7.178, 15.685], [1.192, 2.51, 15.885], [0.612, 6.587, 17.43], [-0.656, 3.06, 17.491], [4.226, 5.38, 17.435], [-3.028, 7.747, 17.444], [1.794, 9.976, 17.437], [3.026, 7.689, 17.479], [1.837, 4.299, 17.479], [0.558, 0.669, 17.477], [-0.63, 8.879, 17.445], [-1.822, 5.421, 17.458], [1.192, 8.283, 19.215], [-0.018, 4.823, 19.204], [4.851, 7.116, 19.226], [3.633, 3.653, 19.216], [-3.668, 5.962, 19.188], [2.416, 5.97, 20.033], [1.202, 2.488, 20.017], [-0.015, 10.602, 20.033], [-1.246, 7.137, 20.018], [-2.452, 3.641, 20.021], [1.19, 8.287, 22.064], [-0.021, 4.816, 22.069], [4.859, 7.13, 22.068], [3.626, 3.652, 22.064], [-3.671, 5.962, 22.056], [2.425, 5.968, 22.876], [1.217, 2.485, 22.867], [-0.025, 10.607, 22.903], [-1.255, 7.141, 22.874], [-2.465, 3.644, 22.873], [0.596, 6.626, 24.554], [-0.619, 3.034, 24.54], [4.22, 5.318, 24.656], [-3.057, 7.72, 24.664], [1.791, 10.04, 24.642], [2.998, 7.72, 24.635], [1.893, 4.2, 24.641], [0.67, 0.734, 24.642], [-0.68, 8.87, 24.7], [-1.944, 5.426, 24.619]]}}], "notes_on_the_results": {"notes": ["in cell 1 one or more of the contact's atoms have at least four O neighbours, as in their oxide, which the mixed layer's thickness can miss; the barrier is that of this reacted interface", "at electron barriers under 0.31 eV the Fermi level is inside r²SCAN's own conduction band, whose electrons may hold the barrier up", "in its cell the two crystals have mixed, so the interface isn't abrupt: the barrier there is that of the mixed layer found, and not of the contact's own crystal and face, and the interface energy includes the heat of that reaction, as far as this thin cell and short search let it go", "the search could add or remove atoms at the chemical potentials given, as if from a reservoir, and the interface energy includes what that gained; had the two crystals been their only source, with pure elements left over, the same cells would give 1.53 J/m², or less if those elements reacted in turn", "the valence edge is the highest level on the k-mesh, without spin–orbit coupling, so the gap and the hole barrier may be a little over this method's converged values"]}, "run_times": ["structure search with the learned potential PET-MAD (238 atoms): 1,145 s on 16 vCPUs (AMD EPYC).", "r²SCAN relaxation (238 atoms): 661 s on 16 vCPUs (AMD EPYC).", "r²SCAN single point (238 atoms): 919 s on 60 vCPUs (Intel Xeon)."]}